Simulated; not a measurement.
{"formula": "Fe2NiPt", "space_group": "Pmmm", "property": "band gap", "method": {"name": "HSE06, without phonons or spin–orbit coupling", "program": "dft", "known_error": "In our tests HSE06 closed several narrow gaps, of up to 0.3 eV, and an optical one of 0.75 eV. A zero can also be false where the real crystal has a lower symmetry."}, "notes": ["The remaining notes are on the crystal's structure and ground state.", "r²SCAN puts the magnetic metals Cr, Fe and Co too low in energy beside many of their compounds, so one that has been made can seem unstable, most of all where that element is among its competing phases.", "r²SCAN can give a metal moments that are too large, or that the real one lacks, and can choose the wrong order."], "structure": {"cell": {"a": 2.663, "b": 3.624, "c": 5.236}, "sites": [["Fe", "2q", 0, 0, 0.2332], ["Ni", "1f", 0.5, 0.5, 0], ["Pt", "1h", 0.5, 0.5, 0.5]], "relaxed_in": "r²SCAN", "starting_structure": "a calculated one from the Alexandria database"}, "values": {"band_gap_eV": 0.0}, "ground_state": {"method": "r²SCAN", "program": "dft", "energy_above_hull_meV_per_atom": 28, "band_gap_eV": 0.0, "band_gap_with_spin_orbit_eV": 0.0, "magnetic_order": "ferromagnetic"}, "notes_on_the_results": {"notes": ["Neither spin has a gap at the Fermi level in HSE06.", "The remaining notes are on the crystal's structure and ground state.", "The crystal lies 28 meV per atom above another structure of this formula, one from Alexandria in space group P4/mmm."]}, "run_times": {"this_property": ["HSE06 single point with band energies (4 atoms, 360 k-points, bands at 11 k-points, spin-polarised): 36 s on 16 vCPUs (Intel Xeon).", "HSE06 single point (4 atoms, 360 k-points, spin-polarised): 16 s on 16 vCPUs (AMD EPYC).", "Together these used 14 vCPU-minutes."]}}